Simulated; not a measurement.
{"formula": "Hg3(BO3)2", "space_group": "R-3c", "property": "vacancy", "of": {"defect": "O vacancy", "charge": 0}, "method": {"name": "r²SCAN+rVV10 supercell, relaxed in a fixed cell", "program": "dft", "known_error": "In 25 pure metals the vacancy's energy was 0.3 eV from the measured one on average and up to 1.1 eV off, and O's in twelve oxides 0.8 eV and up to 1.9; no alloy or metallic compound was checked, and of magnetic compounds only two oxides, whose O vacancies were 0.3 and 0.9 eV too high."}, "notes": ["It is in a supercell of 88 atoms that repeats every 11.2 Å.", "In the compound the chemical potential of O is at most its element's, and wherever it is lower, the vacancy costs less by as much.", "Only the neutral defect was calculated, though in a crystal with a gap a charged one may cost less.", "The values leave out spin–orbit coupling.", "The remaining notes are on the crystal's structure and ground state.", "The gap in r²SCAN+rVV10 is typically 20 to 30% too narrow, by our tests."], "caution": "The crystal's structure or ground state is in some doubt; see the notes after the results.", "structure": {"cell": {"a": 8.983, "c": 12.519}, "sites": [["Hg", "18e", 0.358, 0, 0.25], ["B", "12c", 0, 0, 0.1149], ["O", "36f", 0.0768, 0.1761, 0.3855]], "relaxed_in": "r²SCAN+rVV10", "starting_structure": "a measured one from the Crystallography Open Database"}, "values": {"formation_energy_with_its_atom_put_in_its_element_eV": 3.64, "the_same_with_no_atom_moved_eV": 4.98, "element_as": "O₂ molecules", "change_of_net_moment_muB": 0.0}, "ground_state": {"method": "r²SCAN+rVV10", "program": "dft", "energy_above_hull_meV_per_atom": 0, "magnetic_order": "none"}, "notes_on_the_results": {"notes": ["Relaxing moves the nearest atom, B, by 0.12 Å inwards. The distances that shorten by 0.4 Å or more, to under 3.6 Å, are 1 B–Hg from 2.92 to 2.22 Å, 1 Hg–O from 4.21 to 3.34 Å and 1 Hg–O from 3.97 to 3.53 Å. One further O atom moves by 0.6 Å.", "The crystal's gap in r²SCAN+rVV10 is 2.93 eV, and the vacancy leaves 2.0 electrons in it, about 0.6 eV above the valence band.", "A learned potential (PET-OMat) gave DFT its first guess, and found no other low minimum by pushing the atoms around this vacancy. From the undistorted crystal, DFT reached the same energy.", "The remaining notes are on the crystal's structure and ground state.", "Learned potentials relaxed some other structures of this formula and put them higher, and DFT didn't calculate them, so one may still be lower."]}, "run_times": {"this_property": ["The learned potential PET-OMat, relaxations of a supercell with a vacancy (87 atoms, 1 defect position): 1.8 min on 16 vCPUs (AMD EPYC).", "r²SCAN+rVV10 relaxation in a fixed cell, 3 runs (2×2×2 k-mesh): from 61 s to 76 s (both of those: 87 atoms, 8 steps) on 16 vCPUs (Intel Xeon), summing to 3.4 min.", "r²SCAN+rVV10 single point, 6 runs (87 atoms): from 29 s (2×2×2 k-mesh) to 2.1 min (3×3×3 k-mesh) on 16 vCPUs (Intel Xeon), summing to 6.2 min.", "r²SCAN+rVV10 single point, 2 runs (22 atoms): 22 s (32 k-points) and 38 s (108 k-points) on 4 vCPUs (Intel Xeon).", "Together these used 3.1 vCPU-hours.", "Its runs, timed or not, include those on the perfect crystal, but not any shared ones behind its element's energy."]}}